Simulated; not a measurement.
{"formula": "Na2BaTa2O7", "space_group": "I4/mmm", "property": "relaxed structure and formation energy", "method": {"name": "r²SCAN", "program": "dft", "known_error": "On oxides and halides in our tests, it missed measured formation enthalpies by 0.07 eV per atom and volumes by 1% on average. Its competing phases and elements may have used any of our builds. Put on one zero, their energies agreed within 0.13 meV per atom in nine of ten, but about one magnetic run in fifty ended in another state."}, "notes": ["A learned potential took the relaxation's first steps, and DFT finished it. No distortion of lower symmetry was looked for, except any that an order of spins or orbitals brings, so the crystal may be unstable against one.", "The values with spin–orbit coupling rest on a further run, with no atom moved. All the others leave it out.", "The hull is built from a list of measured and predicted phases of these elements, in the same method. Most of those were relaxed by a learned potential and then loosely by DFT, which in a few left the potential's cell as it was.", "In our tests the cohesive energies of 22 transition metals missed by 0.4 eV per atom on average, and a compound carries its elements' errors in proportion.", "A label such as O1 counts that element's sites, in the structure's order.", "The formation energy is relative to bcc Na, bcc Ba, bcc Ta and O₂ molecules.", "Our list of phases has no other structure of this formula, so none was compared.", "The gap in r²SCAN is typically 20 to 30% too narrow, by our tests."], "values": {"formation_energy_eV_per_atom": -2.938, "energy_above_hull_meV_per_atom": 27, "cohesive_energy_eV_per_atom": 6.27, "band_gap_eV": 2.55, "gap_is_direct": false, "least_direct_gap_eV": 2.9, "density_g_per_cm3": 6.66, "volume_Å3_per_atom": 13.64, "magnetic_order": "none", "formation_energy_with_spin_orbit_eV_per_atom": -2.935, "band_gap_with_spin_orbit_eV": 2.54, "least_direct_gap_with_spin_orbit_eV": 2.84, "dimensions_of_bonding": 3, "is_polar": false, "nearest_neighbours_Å": {"Ta–O": 1.83, "Na–O": 2.25, "Ba–O": 2.82}, "neighbours": {"Na": "9 O (1 at 2.25, 4 at 2.82 and 4 at 2.83 Å)", "Ba": "12 O (4 at 2.82 and 8 at 2.84 Å) [BaO₁₂ cuboctahedron]", "Ta": "6 O (1 at 1.83, 4 at 2.00 and 1 at 2.20 Å) [TaO₆ octahedron, uneven bonds, angles 85 to 95°]", "O1": "2 Ta at 2.20 Å (180° apart) and 4 Ba at 2.82 Å", "O2": "1 Ta at 1.83 Å and 5 Na (1 at 2.25 and 4 at 2.82 Å)", "O3": "2 Ta at 2.00 Å (170° apart), 2 Na at 2.83 Å and 2 Ba at 2.84 Å"}, "shortest_distances_of_other_pairs_Å": {"Na–Ta": 3.36, "Ba–Ta": 3.57, "Na–Na": 3.6, "Ba–Ba": 3.99, "Ta–Ta": 3.99}, "lowest_mixture_of_other_formulas": [{"formula": "Ba5Ta4O15", "space_group": "P-3m1", "share_of_atoms": 0.4, "formation_energy_eV_per_atom": -3.315, "structure_is_from": "the Materials Project"}, {"formula": "NaTaO3", "space_group": "Pnma", "share_of_atoms": 0.333, "formation_energy_eV_per_atom": -2.898, "structure_is_from": "the Materials Project"}, {"formula": "Na3TaO4", "space_group": "C2/m", "share_of_atoms": 0.267, "formation_energy_eV_per_atom": -2.521, "structure_is_by_analogy": true}], "energy_above_that_mixture_meV_per_atom": 27}, "structure": {"cell": {"a": 3.986, "c": 20.611}, "sites": [["Na", "4e", 0, 0, 0.1957], ["Ba", "2a", 0, 0, 0], ["Ta", "4e", 0, 0, 0.3935], ["O", "2b", 0, 0, 0.5], ["O", "4e", 0, 0, 0.3047], ["O", "8g", 0, 0.5, 0.0984]], "relaxed_in": "r²SCAN", "before_relaxation": {"source": "a calculated one, made by putting other elements into a structure from the Materials Project or the Crystallography Open Database and relaxing it with the learned potential PET-OMat", "space_group": "I4/mmm", "cell": {"a": 4.024, "c": 20.856}, "sites": [["Na", "4e", 0, 0, 0.1961], ["Ba", "2a", 0, 0, 0], ["Ta", "4e", 0, 0, 0.3937], ["O", "2b", 0, 0, 0.5], ["O", "4e", 0, 0, 0.305], ["O", "8g", 0, 0.5, 0.0984]]}}, "notes_on_the_results": {"notes": ["Through its 9 O, Na shares faces with 4 Na, 1 Ba and 4 Ta, edges with 4 Na, and corners with 4 Na, 4 Ba and 1 Ta. Through its 12 O, Ba shares faces with 2 Na, 4 Ba and 8 Ta, and corners with 8 Na and 4 Ba. Through its 6 O, Ta shares faces with 4 Na and 4 Ba, and corners with 1 Na and 5 Ta (Ta–O–Ta 170 to 180°).", "No moments survive from a start with parallel spins.", "The band gap is indirect, from the zone-boundary point k = (0.5, 0.5, 0) to Γ. The least direct gap lies at Γ. Here k is in the reciprocal axes of the conventional cell."]}, "run_times": {"relaxation_and_ground_state": ["r²SCAN single point, 3 runs (12 atoms): from 4 s (49 k-points) to 10 s (256 k-points) on 4 vCPUs, summing to 20 s.", "r²SCAN relaxation (12 atoms, 64 k-points, 5 steps): 10 s on 4 vCPUs (Intel Xeon 6975P-C).", "r²SCAN single point with band energies, 2 runs (12 atoms, 64 k-points): 6 s (bands at 56 k-points) and 8 s (bands at 20 k-points) on 4 vCPUs.", "r²SCAN+SOC single point with band energies (12 atoms, 49 k-points, bands at 9 k-points): 11 s on 4 vCPUs (AMD EPYC 9R45).", "Together these used 3.7 vCPU-minutes."]}}